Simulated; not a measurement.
{"step": "chd* → cyclo[CH2CHCHCHCHCH]* + H*", "abbreviations": {"chd": "1,3-cyclohexadiene, C6H8"}, "face": "Rh(111)", "about": "Part of a network of reactions for the thermal atomic layer deposition of Rh on itself. The slab was cut from the crystal at rev-vdW-DF2's lattice (a = 3.811 Å), and is 6.6 Å thick, with its lowest 50% of atoms held. In rev-vdW-DF2's tests of this slab with Cl, CO and an adatom, a finer k-mesh than the energies' moved an energy of adsorption by up to 0.01 eV (0.6%), a wider cell (where the site was the same) by 0.04 eV (2.1%), and more held layers by 0.06 eV (3.0%), where the percentages are of those energies' mean size. The clean slab has no moment in rev-vdW-DF2, but r²SCAN+rVV10 has a magnetic state that is 3 meV an atom lower, which isn't used.", "method": "Plane-wave PAW DFT in our DFT code. rev-vdW-DF2 made the structures and vibrations, from starts that learned potentials proposed, and r²SCAN+rVV10, optB88-vdW and RPBE are single points on those structures. optB88-vdW is close kin to rev-vdW-DF2, so their agreement shows little, and RPBE has no dispersion, so it binds large fragments too weakly. A star marks what is adsorbed. Each fragment is alone in its cell on a clean face, where a film that grows is crowded and rough. Energies are electronic, with no zero-point energy unless they say so. The slab is Rh64, with its lowest 32 atoms held, in a cell of 1.01 nm² by 25 Å, with a dipole correction. Its k-mesh is 2×2 shifted for structures and 3×3 shifted for energies, which are extrapolated from a Gaussian smearing of 0.2 eV. Each energy had a search for lower electronic states. rev-vdW-DF2's also tested for a magnet, and the other methods have spin only where it found one. Wavenumbers are with the slab held still, so by the reduced mass the stretch of a bond to one of its atoms is too low, by up to about half where that atom is much the lighter. Reactants and products are each at their lowest found, and apart, from runs that aren't among those timed here. Free molecules and solids were relaxed in rev-vdW-DF2 too, in cells and meshes of their own, and each method has one cutoff for them and the slab. Atoms count as bonded within 1.22 times the sum of their covalent radii plus 0.1 Å, and hollows of different stacking aren't told apart.", "search": "The learned potential PET-MAD began 18 scans and 40 guesses with the bonds half made, and refined the lowest, which it also tried at 24 other places. Another learned potential climbed from 32 copies of the lowest tops. DFT tried 3 of the lowest paths, and a lower one may exist. Moves between sites and conformers are taken to be faster than the step. One calculator jumped between all these structures, which is the likely cause of any warning on its trajectory's energy.", "known_errors": ["Against 15 barriers of small molecules on Ru, Rh, Ir and NiAl, derived from measurements (three are those of functionals that match molecular beams, one of them RPBE), the mean absolute error was 0.41 eV (46% of the mean size) in rev-vdW-DF2, 0.50 (55%) in r²SCAN+rVV10, 0.35 (39%) in optB88-vdW and 0.16 (18%) in RPBE. On average rev-vdW-DF2 put the 7 from the gas 0.56 eV (77%) too low, the 5 splittings on the surface 0.29 eV (31%) too low and the 3 recombinations 0.28 eV (22%) too high. In rev-vdW-DF2, 29 differences between them of over 0.2 eV (0.87 on average) were 58% off, and 86% had the right sign. So rev-vdW-DF2 missed our pass mark (0.2 eV and 25%, with differences under 50% off and 85% right in sign). RPBE met it. Trends between faces are barely tested. No measured case had a halogen, a precursor or a large ligand, or was on Mo or a silicide.", "A random 162 steps were searched again on PET-MAD alone, about three times as hard and from another seed. In rev-vdW-DF2 its top was over 0.1 eV lower (about 14% of a typical barrier) in 24, and that much higher in 11. Only 10 of the lower ones were converged saddles that lead to the products, and those were at most 0.5 eV lower.", "As a test of the program alone, VASP made r²SCAN+rVV10 single points on the same structures for 1099 steps of smaller fragments without spin. Its barriers differed from our DFT code's by a mean 0.004 eV (0.6% of their mean size), and by at most 0.03."], "outcome": "The top is a saddle that was converged on DFT's forces, with a negative curvature along its mode. DFT relaxations from its two sides gave the structures before and after it. Those could stop at 0.05 eV/Å, so either may be a shelf and no true minimum. The saddle's mode hardly changes the reacting C–H distance, so it's mainly another motion, such as a turn, a slide or an approach to the slab.", "top_above_the_reactants_eV": {"rev-vdW-DF2": 0.29, "r²SCAN+rVV10": 0.28, "optB88-vdW": 0.32, "RPBE": 0.31, "range": "0.04 eV, 13% of their mean size (0.04 eV without RPBE)"}, "top_above_the_free_molecule_eV": {"rev-vdW-DF2": -2.11, "r²SCAN+rVV10": -2.53, "optB88-vdW": -1.98, "RPBE": -0.39, "range": "2.14 eV, 122% of their mean size (0.55 eV without RPBE)", "signs": "agree"}, "reaction_energy_eV": {"rev-vdW-DF2": -0.62, "r²SCAN+rVV10": -0.73, "optB88-vdW": -0.52, "RPBE": -0.45, "range": "0.28 eV, 48% of their mean size (0.21 eV without RPBE)", "signs": "agree"}, "rates": {"about": "By transition-state theory, at kT/h over the highest in free energy of the top and the two sides, with no tunnelling, diffusion or count of equivalent paths. Where two fragments meet, a constant is per site, and is to be multiplied by both coverages. The adsorbate's atoms vibrate harmonically on a rigid slab, with imaginary modes and those under 50 cm⁻¹ raised to that, which understates the entropy of what is loosely bound.", "°C": [200, 300, 400], "forward": {"rev-vdW-DF2_zero_point_change_to_the_top_eV": -0.03, "rev-vdW-DF2_prefactor_over_the_top_at_300_°C_per_s": "9.9e+12", "log10_rate_constant_per_s": {"rev-vdW-DF2": [10.2, 10.7, 11.1], "r²SCAN+rVV10": [10.3, 10.8, 11.1], "optB88-vdW": [9.9, 10.4, 10.8], "RPBE": [10.0, 10.5, 10.9], "range": [0.4, 0.4, 0.3], "range_without_RPBE": [0.4, 0.4, 0.3]}}, "backward": {"rev-vdW-DF2_zero_point_change_to_the_top_eV": 0.09, "rev-vdW-DF2_prefactor_over_the_top_at_300_°C_per_s": "1.2e+13", "log10_rate_constant_per_s": {"rev-vdW-DF2": [2.4, 4.3, 5.6], "r²SCAN+rVV10": [1.3, 3.3, 4.8], "optB88-vdW": [3.1, 4.8, 6.1], "RPBE": [4.0, 5.6, 6.7], "range": [2.7, 2.3, 1.9], "range_without_RPBE": [1.8, 1.5, 1.3]}}, "from_the_gas": {"about": "Of an ideal gas that is trapped at every collision, and then either leaves or takes this step, on 15 sites a nm².", "collisions_per_site_and_s_at_10_Pa": [9000.0, 8200.0, 7600.0], "log10_chance_per_collision": {"rev-vdW-DF2": [0.0, 0.0, 0.0], "r²SCAN+rVV10": [0.0, 0.0, 0.0], "optB88-vdW": [0.0, 0.0, 0.0], "RPBE": [-1.0, -1.7, -2.2], "range": [1.0, 1.7, 2.2], "range_without_RPBE": [0.0, 0.0, 0.0]}}}, "in_rev-vdW-DF2": {"apart": {"chd*": "C to 1 Rh (×4)", "cyclo[CH2CHCHCHCHCH]*": "C to 1 Rh (×5)", "H*": "H to 3 Rh"}, "along_the_path": {"before": {"eV_against_the_top_on_the_structures_mesh": -0.26, "parting_C7–H9_Å": 1.1, "bonded": "C to 1 Rh (×4)"}, "top": {"eV_against_the_top_on_the_structures_mesh": 0.0, "parting_C7–H9_Å": 1.14, "bonded": "C to 1 Rh (×4)"}, "after": {"eV_against_the_top_on_the_structures_mesh": -0.67, "parting_C7–H9_Å": 2.45, "bonded": "C to 1 Rh (×5); H to 3 Rh"}}, "at_the_top": {"bonds_to_the_slab_Å": {"C1–Rh(s)": [2.26], "C3–Rh(s)": [2.12], "C5–Rh(s)": [2.18], "C13–Rh(s)": [2.14]}, "own_bonds_Å": {"C1–C3": 1.46, "C3–C5": 1.46, "C5–C7": 1.52, "C7–C10": 1.53, "C1–C13": 1.43, "C10–C13": 1.51}, "bader_charge_e": -0.09, "bader_charges_e": {"C1": -0.1, "C3": -0.08, "C5": -0.1, "C7": -0.01, "C10": 0.05, "C13": -0.07}, "work_function_eV": {"clean": 5.43, "with_it": 4.32}, "d_band_centre_of_the_bonded_atoms_when_clean_eV": -1.77, "largest_move_of_a_slab_atom_Å": 0.19, "wavenumbers_cm-1": "181i 75 94 114 169 307 343 408 505 527 552 703 751 789 810 828 867 892 936 955 982 1053 1087 1120 1142 1195 1234 1280 1309 1331 1356 1376 1392 1418 2438 2880 2925 2931 2935 2980 3001 3016", "structure_Å": "C1 0.00 0.00 2.10; H2 0.12 -1.08 2.26; C3 1.21 0.82 2.10; H4 2.11 0.39 2.55; C5 1.04 2.27 2.13; H6 1.96 2.81 2.40; C7 -0.23 2.90 2.67; H8 0.03 3.56 3.52; H9 -0.66 3.65 1.93; C10 -1.35 1.92 3.03; H11 -2.33 2.39 2.88; H12 -1.29 1.69 4.12; C13 -1.29 0.59 2.31; H14 -2.10 -0.10 2.57; Rh(s) -1.07 0.54 0.18; Rh(s) 1.70 0.56 0.05; Rh(s) 0.36 2.92 0.16"}}, "notes": ["No barrier was sought between the gas and its adsorbed state."], "run_times": ["a search for a fragment's poses with the learned potential PET-MAD (78 atoms): 771 s on 16 vCPUs (AMD EPYC).", "a search for a step's saddles with the learned potential PET-MAD (78 atoms): 561 s on 16 vCPUs (AMD EPYC).", "rev-vdW-DF2 search for a saddle and its ends in our DFT code, with the learned potential PET-MAD choosing the steps (78 atoms): 951 s on 16 vCPUs (AMD EPYC).", "rev-vdW-DF2 relaxation of a slab in our DFT code (64 atoms): 27 s on 16 vCPUs (AMD EPYC).", "rev-vdW-DF2 single point on a slab in our DFT code, with a search for lower electronic states, 3 runs (64 to 78 atoms): 18 to 371 s each on 16 vCPUs (AMD EPYC).", "r²SCAN+rVV10 single point on a slab in our DFT code, with a search for lower electronic states, 2 runs (64 to 78 atoms): 101 to 281 s each on 16 vCPUs (AMD EPYC).", "optB88-vdW single point on a slab in our DFT code, with a search for lower electronic states, 2 runs (64 to 78 atoms): 40 to 86 s each on 16 vCPUs (AMD EPYC).", "RPBE single point on a slab in our DFT code, with a search for lower electronic states, 2 runs (64 to 78 atoms): 29 to 52 s each on 16 vCPUs (AMD EPYC).", "searches for saddles and their ends with a learned potential, and not DFT (78 atoms): 16 s on one shared H100.", "rev-vdW-DF2 force constants of an adsorbate by finite differences in our DFT code, 3 runs (78 atoms): 435 to 581 s each on 16 vCPUs (AMD EPYC)."]}